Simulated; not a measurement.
{"formula": "BaSrMgAsP", "space_group": "Cmc2_1", "property": "band gap", "method": {"name": "HSE06, without phonons or spin–orbit coupling, but for the values that name the coupling", "program": "dft", "known_error": "In our tests on 150 semiconductors to which it gave 1 to 4 eV, HSE06 missed the measured gap by 0.3 eV on average, and was up to about 1 eV too narrow in ionic ones."}, "notes": ["Coordinates of k are in the reciprocal axes of the conventional cell."], "structure": {"cell": {"a": 4.392, "b": 16.249, "c": 8.208}, "sites": [["Ba", "4a", 0, 0.0529, 0], ["Sr", "4a", 0, 0.2043, 0.3456], ["Mg", "4a", 0, 0.4018, 0.1406], ["As", "4a", 0, 0.4423, 0.8102], ["P", "4a", 0, 0.1774, 0.708]], "relaxed_in": "r²SCAN+rVV10", "starting_structure": "a calculated one from the Open Quantum Materials Database"}, "values": {"band_gap_eV": 1.62, "gap_type": "indirect", "valence_top_at": "Γ", "conduction_bottom_at": "zone-boundary point k = (0, 1, 0)", "least_direct_gap_eV": 1.72, "least_direct_gap_at": "Γ", "band_gap_with_spin_orbit_eV": 1.59}, "ground_state": {"method": "r²SCAN+rVV10", "program": "dft", "energy_above_hull_meV_per_atom": 46, "band_gap_eV": 1.29, "magnetic_order": "none"}, "notes_on_the_results": {"notes": ["The gap with spin–orbit coupling is HSE06's, less the 0.03 eV that the coupling takes from the gap in r²SCAN on this structure."]}, "run_times": {"this_property": ["HSE06 single point with band energies (10 atoms, 48 k-points, bands at 1 k-point): 21 s on 16 vCPUs (AMD EPYC).", "r²SCAN single point, 2 runs (10 atoms): 11 s (40 k-points) and 22 s (144 k-points) on 4 vCPUs (AMD EPYC).", "r²SCAN single point with band energies, 2 runs (10 atoms, 40 k-points): 13 s (bands at 8 k-points) and 26 s (bands at 45 k-points) on 4 vCPUs (AMD EPYC).", "r²SCAN+SOC single point with band energies (10 atoms, 40 k-points, with a search for the band edges over many further k-points): 39 s on 16 vCPUs (AMD EPYC).", "Together these used 21 vCPU-minutes.", "Of these, the runs added for a study of the band edges with spin–orbit coupling (methods run: r²SCAN, r²SCAN+SOC) used 15 vCPU-minutes.", "A calculation may also rest on runs that weren't added for it."]}}